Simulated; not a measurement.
{"molecule": "CH2FCHF2", "what": "The cross section and rate for the ionisation of 1,1,2-trifluoroethane by electrons, with its polarisability, in the gas", "formula": "C2H3F3", "smiles": "FCC(F)F", "about": "Each species is calculated as one molecule in vacuum, in its lowest form found. Molecules are chosen to fill series, and some have never been made.", "series": ["The ions of fluoroethanes, in the gas"], "method": {"structure": "The lowest form found of the neutral, a singlet, from starts that the learned potential OrbMol-v2 proposed. It was relaxed in ωB97X-D3(BJ), in PySCF.", "cross_section": "The binary-encounter-Bethe (BEB) model of Kim and Rudd (Phys. Rev. A 50, 3954), a formula with no fitted constant, on the binding and kinetic energies of Hartree–Fock orbitals from PySCF 2.15.1. Those are in def2-TZVP. The level with the largest share (98%) of the orbital that ωB97X-D3(BJ)'s ion lacks is moved to ωB97M-V's vertical ionisation energy, as is any that lies above that, and the others keep Hartree–Fock's energies, which are often too deep. The rates depend strongly on those levels, so they're rougher than the peak. It's the total over all the ions that a collision gives, but leaves out excitation followed by autoionisation. Orbitals of like energies are listed together.", "on_G₀W₀'s_levels": "The same sum, on ωB97X-D3(BJ)'s orbitals in that basis, with their binding energies from PySCF's G₀W₀ (density-fitted, by analytic continuation), and with no level moved. Each estimates a band of the photoelectron spectrum, without spin–orbit coupling, though beyond about 20 eV a real band often breaks up into satellites. Levels that DFT puts deeper than 40 eV only keep DFT's energies, and are marked so. A level's make-up is Löwdin's, in the free atoms' orbitals.", "dipole_and_polarisability": "ωB97M-V without its VV10 term, in PySCF, with all electrons in x2c-TZVPPall and diffuse functions. The polarisability is the electronic part alone, from the dipole in small static fields."}, "checks_against_measurements": ["On 13 measured peak cross sections of main-group molecules (etchants, CO2 and halides of Si, Ga, Ge and Sn), BEB on Hartree–Fock's levels is off by a mean of 1.54 Å² (20.6%), and it misses the limits that were set beforehand (20% in values, 50% in their differences, and 85% of those with the right sign). Its mean signed error is -9.8%, and its largest is 3.71 Å². Its differences between related molecules are 38% off, and 10 of the 11 that are clearly not zero have the right sign. On those 13, BEB on G₀W₀'s levels is off by 22.7%, and misses the limits too. On 7 more (alcohols, oxides of nitrogen and C2H2), which are too few to judge, the two are off by 12.5% and 20.6%, or 16.1% and 19.5% with a rough value for SiMe4.", "The rates, and the cross sections away from the peak, aren't checked.", "On 240 measured photoelectron bands up to 20 eV, of 50 small closed-shell molecules with no metal (matched in order), G₀W₀ is off by a mean of 0.24 eV (1.6%) and at most 1.0 eV, which passes the limit of 3% that was set beforehand. On 58 measured first bands of closed shells, many with heavy atoms, G₀W₀ is off by a mean of 0.15 eV (1.3%) and at most 0.5 eV, which passes the limit of 3% that was set beforehand. Radicals' aren't checked.", "On 16 measured polarisabilities (of hydrides, halides, three metallocenes and OsO4), ωB97M-V is off by a mean of 0.31 Å³ (3.6%), which passes the limit of 6% that was set beforehand, as do its trends. Its mean signed error is -2.2%, and its largest is 0.93 Å³. Its differences between related molecules are 11% off, and 23 of the 23 that are clearly not zero have the right sign."], "doubts": ["Some of these results are doubtful; see the notes after them."], "vertical_ionisation_energy_eV": {"ωB97M-V": 12.56, "PBE0-D3(BJ)": 12.33, "r²SCAN-D4": 11.93, "B2GP-PLYP-D3(BJ)": 12.68, "CCSD(T)": 12.93}, "Hartree–Fock_orbitals_[binding_eV,kinetic_eV,electrons]": [[14.2, 60.4, 2, "moved to the ionisation energy"], [15.1, 54.4, 2], [16.6, 73.9, 2], [17.4, 91.8, 2], [18.0, 79.4, 2], [18.3, 87.5, 2], [19.4, 69.5, 4], [21.0, 69.3, 4], [21.6, 58.1, 2], [24.8, 59.9, 2], [28.8, 54.8, 2], [43.9, 102.9, 4], [45.5, 95.0, 2], [309.6, 436.1, 4], [716.0, 1013.4, 6]], "BEB_cross_section_Å²": {"15 eV": 0.128, "20 eV": 0.76, "30 eV": 2.82, "50 eV": 5.3, "70 eV": 6.36, "100 eV": 6.84, "200 eV": 6.24, "500 eV": 4.1, "1000 eV": 2.6}, "its_peak": {"eV": 111, "Å²": 6.86}, "BEB_rate_coefficient_for_Maxwellian_electrons_m³_per_s": {"kT = 2 eV": {"value": 2.2e-17, "with_the_methods'_highest_and_lowest_ionisation_energies": [1.9e-17, 2.9e-17]}, "kT = 3 eV": {"value": 3.1e-16, "with_the_methods'_highest_and_lowest_ionisation_energies": [2.8e-16, 3.6e-16]}, "kT = 5 eV": {"value": 3.3e-15, "with_the_methods'_highest_and_lowest_ionisation_energies": [3.2e-15, 3.6e-15]}, "kT = 10 eV": {"value": 2.7e-14, "with_the_methods'_highest_and_lowest_ionisation_energies": [2.7e-14, 2.8e-14]}}, "on_G₀W₀'s_levels": {"G₀W₀_levels_[binding_eV,kinetic_eV,electrons,make-up]": [[13.0, 69.9, 2, "54% F 2p, 28% C 2p"], [13.9, 66.1, 2, "57% F 2p, 22% H 1s"], [14.9, 79.5, 2, "79% F 2p"], [15.3, 93.1, 2, "99% F 2p"], [16.0, 86.0, 4, "95% F 2p"], [17.6, 59.2, 2, "54% F 2p, 29% C 2p"], [17.8, 66.2, 2, "61% F 2p, 24% C 2p"], [18.9, 62.8, 2, "57% F 2p, 36% C 2p"], [19.4, 73.0, 2, "69% F 2p"], [19.8, 53.5, 2, "46% F 2p, 36% C 2p"], [22.5, 60.6, 2, "35% F 2p, 23% C 2s"], [25.7, 57.1, 2, "42% C 2s"], [38.0, 102.9, 4, "81% F 2s"], [39.7, 93.5, 2, "72% F 2s"], [283.3, 435.7, 4, "99% C 1s", "DFT's"], [674.2, 1012.8, 6, "100% F 1s", "DFT's"]], "BEB_cross_section_Å²": {"15 eV": 0.127, "20 eV": 1.11, "30 eV": 3.57, "50 eV": 6.28, "70 eV": 7.38, "100 eV": 7.84, "200 eV": 7.06, "500 eV": 4.59, "1000 eV": 2.9}, "its_peak": {"eV": 106, "Å²": 7.85}, "BEB_rate_coefficient_for_Maxwellian_electrons_m³_per_s": {"kT = 2 eV": 2.6e-17, "kT = 3 eV": 4e-16, "kT = 5 eV": 4.3e-15, "kT = 10 eV": 3.4e-14}, "agreement": "Its first level, at 13.03 eV, is 4% above ωB97M-V's vertical ionisation energy. Its peak is 14% above that on Hartree–Fock's levels, and its rate at kT = 3 eV is 31% above theirs."}, "in_ωB97M-V": {"dipole_moment_D": 1.55, "mean_polarisability_Å³": 4.51}, "atoms_in_ωB97X-D3(BJ)_Å": "F 0.000 0.000 0.000; C -0.563 0.144 -1.253; C -2.069 0.031 -1.132; F -2.597 0.020 -2.390; F -2.574 1.110 -0.479; H -0.300 1.126 -1.655; H -0.188 -0.649 -1.904; H -2.393 -0.871 -0.604", "notes_on_the_results": {"doubts": ["ωB97M-V is 0.37 eV from CCSD(T) for the vertical ionisation energy, so the main value is unsure."]}, "run_times": ["ωB97X-D3(BJ) relaxations of a neutral species, with its vibrations, and its single points in four functionals and with spin–orbit coupling, and its ions at that structure, its Hartree–Fock orbitals and its dipole in small fields, in PySCF (8 atoms): 304 s on 4 vCPUs (AMD EPYC).", "ωB97X-D3(BJ) single points of a neutral and its cation, with the neutral's Hartree–Fock orbitals and G0W0 levels, in PySCF (8 atoms): 21 s on 4 vCPUs (AMD EPYC)."]}